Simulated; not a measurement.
{"fragment": "Al(CH3)Cl", "formula": "AlCH3Cl", "face": "Rh(211)", "about": "Part of a network of reactions for the thermal atomic layer deposition of Rh on itself. The slab was cut from the crystal at rev-vdW-DF2's lattice (a = 3.811 Å), and is 8.4 Å thick, with its lowest 50% of atoms held. It has (111) terraces three atoms wide, between (100) steps. In rev-vdW-DF2's tests of this slab with Cl, CO and an adatom, a finer k-mesh than the energies' moved an energy of adsorption by up to 0.02 eV (1.3%), a wider cell (where the site was the same) by 0.006 eV (0.4%), and more held layers by 0.03 eV (1.7%), where the percentages are of those energies' mean size. The clean slab has no moment in rev-vdW-DF2, but r²SCAN+rVV10 has a magnetic state that is 2 meV an atom lower, which isn't used.", "method": "Plane-wave PAW DFT. rev-vdW-DF2 made the structures and vibrations, from starts that learned potentials proposed, and r²SCAN+rVV10, optB88-vdW and RPBE are single points on those structures. optB88-vdW is close kin to rev-vdW-DF2, so their agreement shows little, and RPBE has no dispersion, so it binds large fragments too weakly. A star marks what is adsorbed. Each fragment is alone in its cell on a clean face, where a film that grows is crowded and rough. Energies are electronic, with no zero-point energy unless they say so. The slab is Rh72, with its lowest 36 atoms held, in a cell of 1.07 nm² by 25 Å, with a dipole correction. Its k-mesh is 2×2 shifted for structures and 3×3 for energies, which are extrapolated from a Gaussian smearing of 0.2 eV. Each energy had a search for lower electronic states. rev-vdW-DF2's also tested for a magnet, and the other methods have spin only where it found one. Free molecules and solids were relaxed in rev-vdW-DF2 too, in cells and meshes of their own, and each method has one cutoff for them and the slab. Atoms count as bonded within 1.22 times the sum of their covalent radii plus 0.1 Å, and hollows of different stacking aren't told apart. Wavenumbers are with the slab held still, so by the reduced mass the stretch of a bond to one of its atoms is too low, by up to about half where that atom is much the lighter.", "search": "The learned potential PET-MAD relaxed 112 starts, which were made by docking it at random sites. It then tried 64 changes to the lowest. Another learned potential relaxed 144 more starts. DFT relaxed 5 of the proposed structures.", "known_errors": ["Against 9 binding energies of H, O and small molecules on Ru, Rh and Ir, derived from measurements, the mean absolute error was 0.33 eV (29% of the mean size) in rev-vdW-DF2, 0.49 (43%) in r²SCAN+rVV10, 0.33 (29%) in optB88-vdW and 0.29 (25%) in RPBE. In rev-vdW-DF2, all of them were too strong. RPBE's error is mostly that of NH₃ and two alkanes, which it binds too weakly or not at all. In rev-vdW-DF2, 7 differences between them of over 0.2 eV (0.61 on average) were 25% off, and 100% had the right sign. So rev-vdW-DF2 missed our pass mark (0.2 eV and 25%, with differences under 50% off and 85% right in sign). Trends between faces are barely tested. No measured case had a halogen, a precursor or a large ligand, or was on Mo or a compound.", "In all 26 whole reactions that were checked against tabulated enthalpies (of metal halides, carbonyls and RuO₄), all four methods put the way from the gaseous precursor to the film too far uphill, by a mean 1.6 to 1.9 eV a molecule (47% to 57% of the mean size). Their spread doesn't show this error, and how it's shared among the steps is unknown.", "A random 75 early fragments were searched again, about three times as hard and from another seed. In rev-vdW-DF2 that found a state over 0.1 eV lower (3% of a mean formation energy) in 6 of them, by at most 0.8 eV. The larger ones among them had had about 50 to 65 starts on PET-MAD, where later ones have 112."], "first_starts_that_became_something_else_on_PET-MAD": {"Al(CH3)* + Cl*": 41, "AlCl* + CH3*": 19, "Al* + CH3* + Cl*": 1}, "formation_energy_eV": {"reaction": "Al(solid) + CH4(g) + HCl(g) → Al(CH3)Cl* + H2(g)", "rev-vdW-DF2": -3.1, "r²SCAN+rVV10": -3.43, "optB88-vdW": -3.18, "RPBE": -2.01, "range": "1.42 eV, 48% of their mean size (0.33 eV without RPBE)", "signs": "agree"}, "in_rev-vdW-DF2": {"bonded": "Al to 5 Rh; C to 1 Rh; Cl to 1 Rh", "bonds_to_the_slab_Å": {"Al1–Rh(s)": [2.5, 2.54, 2.56, 2.57, 2.64], "C2–Rh(s)": [2.13], "Cl6–Rh(s)": [2.49]}, "own_bonds_Å": {"Al1–C2": 2.38, "C2–H3": 1.1, "C2–H4": 1.1, "C2–H5": 1.12, "Al1–Cl6": 2.28}, "bader_charge_e": 0.95, "bader_charges_e": {"Al1": 1.95, "C2": -0.34, "H3": 0.05, "H4": 0.03, "H5": -0.07, "Cl6": -0.67}, "work_function_eV": {"clean": 5.15, "with_it": 4.95}, "d_band_centre_of_the_bonded_atoms_when_clean_eV": -1.76, "largest_move_of_a_slab_atom_Å": 0.14, "wavenumbers_cm-1": "64 93 108 156 170 207 222 242 379 423 630 649 1199 1331 1389 2741 2901 3007", "structure_Å": "Al1 0.00 0.00 0.67; C2 0.68 -1.92 1.91; H3 -0.02 -2.32 2.66; H4 1.64 -2.45 1.90; H5 0.97 -0.90 2.29; Cl6 -1.68 0.37 2.16; Rh(s) 1.09 -0.81 -1.43; Rh(s) -1.06 0.95 -1.43; Rh(s) 1.39 1.75 -0.61; Rh(s) -2.46 -0.76 0.08; Rh(s) -0.28 -2.48 0.09"}, "doubts": ["Some of these results are doubtful; see the notes after them."], "notes_on_the_results": {"doubts": ["In DFT 4 of its 5 starts didn't stay whole, and the lowest of those became AlCl* + CH3*, so this minimum may be a high and short-lived one, whose energy is no guide to how strongly the face binds it."]}, "run_times": ["a search for a fragment's poses with the learned potential PET-MAD (78 atoms): 454 s on 16 vCPUs (AMD EPYC).", "relaxations with a learned potential, and not DFT (78 atoms): 29 s on one shared H100.", "rev-vdW-DF2 relaxation of a slab, 6 runs (72 to 78 atoms): 34 to 424 s each on 16 vCPUs (AMD EPYC, Intel Xeon).", "rev-vdW-DF2 single point on a slab, with a search for lower electronic states, 3 runs (72 to 78 atoms): 25 to 363 s each on 16 vCPUs (AMD EPYC).", "r²SCAN+rVV10 single point on a slab, with a search for lower electronic states, 2 runs (72 to 78 atoms): 122 to 252 s each on 16 vCPUs (AMD EPYC).", "optB88-vdW single point on a slab, with a search for lower electronic states, 2 runs (72 to 78 atoms): 38 to 84 s each on 16 vCPUs (AMD EPYC, Intel Xeon).", "RPBE single point on a slab, with a search for lower electronic states, 2 runs (72 to 78 atoms): 29 to 89 s each on 16 vCPUs (AMD EPYC, Intel Xeon).", "rev-vdW-DF2 force constants of an adsorbate by finite differences in the DFT code (78 atoms): 1,268 s on 16 vCPUs (Intel Xeon)."]}